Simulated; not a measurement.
{"formula": "LiBiF6", "space_group": "R-3", "property": "Bader charges", "method": {"name": "r²SCAN, with Bader's analysis of the density", "program": "our DFT code", "known_error": "In our tests on over 100 crystals, our DFT code's and VASP's mean charges of an element differed by 0.01 e in the median, and by about 0.3 e at most, in perchlorates, where our DFT code's match a calculation with all the electrons."}, "notes": ["A Bader charge is not an oxidation state: in a salt it's usually smaller, and in an alloy it also counts how the atoms share the space.", "Our own script averages the atoms' charges, and gives any maximum of the density on a bond between two like atoms of a non-metal or metalloid to those atoms.", "The values leave out spin–orbit coupling.", "The remaining notes are on the crystal's structure and ground state.", "The gap of a halide in r²SCAN is typically 25 to 35% too narrow, by our tests."], "values": {"mean_charges_e": {"Li": 0.93, "Bi": 3.04, "F": -0.66}, "mean_basin_volumes_Å3": {"Li": 3.0, "Bi": 11.5, "F": 15.2}}, "structure": {"cell": {"a": 5.113, "c": 14.006}, "sites": [["Li", "3a", 0, 0, 0], ["Bi", "3b", 0, 0, 0.5], ["F", "18f", 0.0001, 0.3627, 0.7505]], "relaxed_in": "r²SCAN", "starting_structure": "a calculated one from the Materials Project"}, "ground_state": {"method": "r²SCAN", "program": "our DFT code", "energy_above_hull_meV_per_atom": 0, "magnetic_order": "none"}, "run_times": {"this_property": ["Our DFT code, r²SCAN single point with Bader charges (8 atoms, 432 k-points): 6 s on 4 vCPUs (AMD EPYC)."]}}